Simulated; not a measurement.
{"material": "amorphous Hf₀.₅Si₀.₅O₁.₇₁N₀.₁₉ on GaN", "family": "amorphous insulators on GaN and silicon carbide", "design": {"channel": "GaN", "host": "Hf", "guest": "Si", "share": 0.5, "nitrogen": 0.1}, "what": "one periodic stack of amorphous Hf₀.₅Si₀.₅O₁.₇₁N₀.₁₉ and GaN(0001), with two interfaces", "formula": "Ga120Hf19H18N128O73Si19", "method": "Quenched from the melt with the learned potential PET-MAD, and partly relaxed in r²SCAN with the channel's inner planes held. The barriers use this stack's line-up, HSE06 edges for the channel, and dielectric-dependent PBE0 edges for the vibrating glass. The channel is two mirrored halves, whose backs are capped with hydrogen and face each other across a gap.", "check_against_measurements": {"summary": "Barriers for holes were compared with 18 photoemission values from three groups, mostly of simple oxides on GaN. A change of insulator within one group's values was 0.63 eV off, against 1.03 eV for predicting no change, but among the metal oxides alone it was hardly better than predicting no change. Barriers for electrons failed the same check (1.6 eV off, no better than no change), and oxynitrides, the interface's own dipole and the other properties are unchecked.", "properties": {"barrier for holes": {"bar": "missed, with an error in a change of 0.63 eV, where 0.5 was allowed and predicting no change gives 1.03", "least_change_taken_as_resolved": "0.65 eV"}}, "failed": {"barrier for electrons": "an error in a change of 1.63 eV, against a bar of 0.50 and 1.60 for predicting no change"}}, "known_limit": "Against 12 measured cases on GaN and SiC, ten of this method's conduction edges were within about 0.8 eV, as often high as low. MgO's was about 3 eV too low, and that of an oxide of Al and Ti 1.5 eV too high. So a change in the barrier for electrons between insulators was no better than predicting none.", "caveats": ["By our own rule, a cell is partly crystallised if its cations' strongest Bragg peak is over half a perfect crystal's. Glassy ones have 0.15 to 0.4 of it, and some lie between.", "The hybrid's gaps of these glasses can miss those of real films by about 2 eV either way. Silica's is 9.9 eV against a measured 8.9 (Afanas'ev and Stesmans, 2000), and MgO's barriers on GaN are 2.3 eV for holes and 0.1 for electrons, against a measured 1.2 and 2.8 (Supardan and colleagues, 2019)."], "against_photoemission": "This very pair wasn't compared. In the check's HfO₂ on GaN, the barrier for holes is 0.31 eV above the median of 2 series of measurements (whose values span 1.3 eV). In the check's SiO₂ on GaN, the barrier for holes is within 0.1 eV of the median of 2 series of measurements (whose values span 1.2 eV). Nitrogen moves the valence edge, and this design may miss by another amount.", "quench_ps": 13.8, "partly_crystallised": false, "strongest_bragg_peak_of_the_cations": 0.255, "barriers_ev": {"electrons": 3.038, "holes": 0.158}, "r2scan_gap_at_one_k_point_ev": 1.749, "largest_force_left_ev_angstrom": 0.1, "structure_from_learned_potential": {"lattice_angstrom": [[9.567, 5.524, 0.0], [-9.567, 5.524, 0.0], [0.0, 0.0, 46.436]], "sites_fractional": [["Ga", 0.0022, 0.5093, 0.6045], ["Ga", 0.169, 0.8376, 0.6047], ["Ga", 0.0048, 0.0021, 0.601], ["Ga", 0.1685, 0.338, 0.597], ["Ga", 0.3351, 0.6722, 0.6046], ["Ga", 0.3381, 0.1712, 0.6004], ["Ga", 0.5081, 0.5098, 0.6065], ["Ga", 0.676, 0.8398, 0.6021], ["Ga", 0.503, 0.0034, 0.606], ["Ga", 0.6662, 0.3351, 0.6064], ["Ga", 0.8335, 0.6688, 0.6065], ["Ga", 0.8363, 0.1666, 0.6066], ["N", 0.1704, 0.6723, 0.5898], ["N", 0.3354, 0.0011, 0.5897], ["N", 0.1706, 0.1719, 0.589], ["N", 0.3376, 0.5047, 0.5914], ["N", 0.506, 0.8383, 0.5911], ["N", 0.5035, 0.342, 0.5905], ["N", 0.6715, 0.6713, 0.5898], ["N", 0.8404, 0.0073, 0.5889], ["N", 0.6719, 0.1699, 0.5919], ["N", 0.8303, 0.5001, 0.5911], ["N", 0.0013, 0.8341, 0.5899], ["N", 0.0002, 0.338, 0.5919], ["Ga", 0.1671, 0.6677, 0.5483], ["Ga", 0.3334, 0.9985, 0.5481], ["Ga", 0.1671, 0.166, 0.5466], ["Ga", 0.3367, 0.5029, 0.548], ["Ga", 0.501, 0.8347, 0.5487], ["Ga", 0.5022, 0.336, 0.5485], ["Ga", 0.6682, 0.6671, 0.5484], ["Ga", 0.8337, 0.0012, 0.5476], ["Ga", 0.6672, 0.1672, 0.5494], ["Ga", 0.832, 0.4999, 0.5491], ["Ga", 0.9996, 0.8318, 0.5482], ["Ga", 0.9973, 0.3336, 0.5482], ["N", 0.0, 0.5, 0.5345], ["N", 0.1667, 0.8333, 0.5345], ["N", 0.0, 0.0, 0.5345], ["N", 0.1667, 0.3333, 0.5345], ["N", 0.3333, 0.6667, 0.5345], ["N", 0.3333, 0.1667, 0.5345], ["N", 0.5, 0.5, 0.5345], ["N", 0.6667, 0.8333, 0.5345], ["N", 0.5, 0.0, 0.5345], ["N", 0.6667, 0.3333, 0.5345], ["N", 0.8333, 0.6667, 0.5345], ["N", 0.8333, 0.1667, 0.5345], ["Ga", 0.0, 0.5, 0.4924], ["Ga", 0.1667, 0.8333, 0.4924], ["Ga", 0.0, 0.0, 0.4924], ["Ga", 0.1667, 0.3333, 0.4924], ["Ga", 0.3333, 0.6667, 0.4924], ["Ga", 0.3333, 0.1667, 0.4924], ["Ga", 0.5, 0.5, 0.4924], ["Ga", 0.6667, 0.8333, 0.4924], ["Ga", 0.5, 0.0, 0.4924], ["Ga", 0.6667, 0.3333, 0.4924], ["Ga", 0.8333, 0.6667, 0.4924], ["Ga", 0.8333, 0.1667, 0.4924], ["N", 0.1667, 0.6667, 0.4786], ["N", 0.3333, 1.0, 0.4786], ["N", 0.1667, 0.1667, 0.4786], ["N", 0.3333, 0.5, 0.4786], ["N", 0.5, 0.8333, 0.4786], ["N", 0.5, 0.3333, 0.4786], ["N", 0.6667, 0.6667, 0.4786], ["N", 0.8333, 1.0, 0.4786], ["N", 0.6667, 0.1667, 0.4786], ["N", 0.8333, 0.5, 0.4786], ["N", 0.0, 0.8333, 0.4786], ["N", 1.0, 0.3333, 0.4786], ["Ga", 0.1667, 0.6667, 0.4364], ["Ga", 0.3333, 1.0, 0.4364], ["Ga", 0.1667, 0.1667, 0.4364], ["Ga", 0.3333, 0.5, 0.4364], ["Ga", 0.5, 0.8333, 0.4364], ["Ga", 0.5, 0.3333, 0.4364], ["Ga", 0.6667, 0.6667, 0.4364], ["Ga", 0.8333, 1.0, 0.4364], ["Ga", 0.6667, 0.1667, 0.4364], ["Ga", 0.8333, 0.5, 0.4364], ["Ga", 0.0, 0.8333, 0.4364], ["Ga", 1.0, 0.3333, 0.4364], ["N", 0.0, 0.5, 0.4226], ["N", 0.1667, 0.8333, 0.4226], ["N", 0.0, 0.0, 0.4226], ["N", 0.1667, 0.3333, 0.4226], ["N", 0.3333, 0.6667, 0.4226], ["N", 0.3333, 0.1667, 0.4226], ["N", 0.5, 0.5, 0.4226], ["N", 0.6667, 0.8333, 0.4226], ["N", 0.5, 0.0, 0.4226], ["N", 0.6667, 0.3333, 0.4226], ["N", 0.8333, 0.6667, 0.4226], ["N", 0.8333, 0.1667, 0.4226], ["Ga", 0.0, 0.5, 0.3805], ["Ga", 0.1667, 0.8333, 0.3805], ["Ga", 0.0, 0.0, 0.3805], ["Ga", 0.1667, 0.3333, 0.3805], ["Ga", 0.3333, 0.6667, 0.3805], ["Ga", 0.3333, 0.1667, 0.3805], ["Ga", 0.5, 0.5, 0.3805], ["Ga", 0.6667, 0.8333, 0.3805], ["Ga", 0.5, 0.0, 0.3805], ["Ga", 0.6667, 0.3333, 0.3805], ["Ga", 0.8333, 0.6667, 0.3805], ["Ga", 0.8333, 0.1667, 0.3805], ["N", 0.1667, 0.6667, 0.3667], ["N", 0.3333, 1.0, 0.3667], ["N", 0.1667, 0.1667, 0.3667], ["N", 0.3333, 0.5, 0.3667], ["N", 0.5, 0.8333, 0.3667], ["N", 0.5, 0.3333, 0.3667], ["N", 0.6667, 0.6667, 0.3667], ["N", 0.8333, 1.0, 0.3667], ["N", 0.6667, 0.1667, 0.3667], ["N", 0.8333, 0.5, 0.3667], ["N", 0.0, 0.8333, 0.3667], ["N", 1.0, 0.3333, 0.3667], ["H", 0.3333, 1.0, 0.3447], ["H", 0.1667, 0.1667, 0.3447], ["H", 0.3333, 0.5, 0.3447], ["H", 0.5, 0.8333, 0.3447], ["H", 0.6667, 0.6667, 0.3447], ["H", 0.6667, 0.1667, 0.3447], ["H", 0.8333, 0.5, 0.3447], ["H", 0.0, 0.8333, 0.3447], ["H", 1.0, 0.3333, 0.3447], ["Ga", 0.9998, 0.4981, 0.0], ["Ga", 0.1626, 0.8302, 0.9993], ["Ga", 0.9905, 0.9926, 0.0009], ["Ga", 0.163, 0.3287, 0.0072], ["Ga", 0.3306, 0.6682, 0.9985], ["Ga", 0.3258, 0.1651, 0.0028], ["Ga", 0.5031, 0.4987, 0.0015], ["Ga", 0.6614, 0.8289, 0.9986], ["Ga", 0.4979, 0.999, 0.0022], ["Ga", 0.6715, 0.3324, 0.0004], ["Ga", 0.8345, 0.6608, 0.9966], ["Ga", 0.8254, 0.1583, 0.9995], ["N", 0.1657, 0.6643, 0.0137], ["N", 0.3286, 0.0001, 0.014], ["N", 0.1598, 0.161, 0.016], ["N", 0.332, 0.4989, 0.0127], ["N", 0.4971, 0.8297, 0.0139], ["N", 0.499, 0.3288, 0.0131], ["N", 0.669, 0.6655, 0.0126], ["N", 0.8251, 0.9936, 0.0144], ["N", 0.6648, 0.1651, 0.0149], ["N", 0.8338, 0.4983, 0.0144], ["N", 0.9959, 0.8281, 0.0132], ["N", 0.9945, 0.3265, 0.0135], ["Ga", 0.1668, 0.6666, 0.0556], ["Ga", 0.3324, 0.9992, 0.0563], ["Ga", 0.1654, 0.1643, 0.0578], ["Ga", 0.3347, 0.5021, 0.0564], ["Ga", 0.5005, 0.8328, 0.0558], ["Ga", 0.5008, 0.3327, 0.0561], ["Ga", 0.6691, 0.6681, 0.0552], ["Ga", 0.8318, 0.999, 0.0559], ["Ga", 0.6668, 0.1668, 0.0564], ["Ga", 0.8336, 0.5008, 0.0558], ["Ga", 0.9991, 0.8316, 0.0553], ["Ga", 0.9971, 0.3324, 0.0565], ["N", 0.0, 0.5, 0.0697], ["N", 0.1667, 0.8333, 0.0697], ["N", 0.0, 0.0, 0.0697], ["N", 0.1667, 0.3333, 0.0697], ["N", 0.3333, 0.6667, 0.0697], ["N", 0.3333, 0.1667, 0.0697], ["N", 0.5, 0.5, 0.0697], ["N", 0.6667, 0.8333, 0.0697], ["N", 0.5, 0.0, 0.0697], ["N", 0.6667, 0.3333, 0.0697], ["N", 0.8333, 0.6667, 0.0697], ["N", 0.8333, 0.1667, 0.0697], ["Ga", 0.0, 0.5, 0.1119], ["Ga", 0.1667, 0.8333, 0.1119], ["Ga", 0.0, 0.0, 0.1119], ["Ga", 0.1667, 0.3333, 0.1119], ["Ga", 0.3333, 0.6667, 0.1119], ["Ga", 0.3333, 0.1667, 0.1119], ["Ga", 0.5, 0.5, 0.1119], ["Ga", 0.6667, 0.8333, 0.1119], ["Ga", 0.5, 0.0, 0.1119], ["Ga", 0.6667, 0.3333, 0.1119], ["Ga", 0.8333, 0.6667, 0.1119], ["Ga", 0.8333, 0.1667, 0.1119], ["N", 0.1667, 0.6667, 0.1256], ["N", 0.3333, 1.0, 0.1256], ["N", 0.1667, 0.1667, 0.1256], ["N", 0.3333, 0.5, 0.1256], ["N", 0.5, 0.8333, 0.1256], ["N", 0.5, 0.3333, 0.1256], ["N", 0.6667, 0.6667, 0.1256], ["N", 0.8333, 1.0, 0.1256], ["N", 0.6667, 0.1667, 0.1256], ["N", 0.8333, 0.5, 0.1256], ["N", 0.0, 0.8333, 0.1256], ["N", 1.0, 0.3333, 0.1256], ["Ga", 0.1667, 0.6667, 0.1678], ["Ga", 0.3333, 1.0, 0.1678], ["Ga", 0.1667, 0.1667, 0.1678], ["Ga", 0.3333, 0.5, 0.1678], ["Ga", 0.5, 0.8333, 0.1678], ["Ga", 0.5, 0.3333, 0.1678], ["Ga", 0.6667, 0.6667, 0.1678], ["Ga", 0.8333, 1.0, 0.1678], ["Ga", 0.6667, 0.1667, 0.1678], ["Ga", 0.8333, 0.5, 0.1678], ["Ga", 0.0, 0.8333, 0.1678], ["Ga", 1.0, 0.3333, 0.1678], ["N", 0.0, 0.5, 0.1816], ["N", 0.1667, 0.8333, 0.1816], ["N", 0.0, 0.0, 0.1816], ["N", 0.1667, 0.3333, 0.1816], ["N", 0.3333, 0.6667, 0.1816], ["N", 0.3333, 0.1667, 0.1816], ["N", 0.5, 0.5, 0.1816], ["N", 0.6667, 0.8333, 0.1816], ["N", 0.5, 0.0, 0.1816], ["N", 0.6667, 0.3333, 0.1816], ["N", 0.8333, 0.6667, 0.1816], ["N", 0.8333, 0.1667, 0.1816], ["Ga", 0.0, 0.5, 0.2237], ["Ga", 0.1667, 0.8333, 0.2237], ["Ga", 0.0, 0.0, 0.2237], ["Ga", 0.1667, 0.3333, 0.2237], ["Ga", 0.3333, 0.6667, 0.2237], ["Ga", 0.3333, 0.1667, 0.2237], ["Ga", 0.5, 0.5, 0.2237], ["Ga", 0.6667, 0.8333, 0.2237], ["Ga", 0.5, 0.0, 0.2237], ["Ga", 0.6667, 0.3333, 0.2237], ["Ga", 0.8333, 0.6667, 0.2237], ["Ga", 0.8333, 0.1667, 0.2237], ["N", 0.1667, 0.6667, 0.2375], ["N", 0.3333, 1.0, 0.2375], ["N", 0.1667, 0.1667, 0.2375], ["N", 0.3333, 0.5, 0.2375], ["N", 0.5, 0.8333, 0.2375], ["N", 0.5, 0.3333, 0.2375], ["N", 0.6667, 0.6667, 0.2375], ["N", 0.8333, 1.0, 0.2375], ["N", 0.6667, 0.1667, 0.2375], ["N", 0.8333, 0.5, 0.2375], ["N", 0.0, 0.8333, 0.2375], ["N", 1.0, 0.3333, 0.2375], ["H", 0.3333, 1.0, 0.2595], ["H", 0.1667, 0.1667, 0.2595], ["H", 0.3333, 0.5, 0.2595], ["H", 0.5, 0.8333, 0.2595], ["H", 0.6667, 0.6667, 0.2595], ["H", 0.6667, 0.1667, 0.2595], ["H", 0.8333, 0.5, 0.2595], ["H", 0.0, 0.8333, 0.2595], ["H", 1.0, 0.3333, 0.2595], ["N", 0.8463, 0.6756, 0.6475], ["O", 0.6215, 0.6032, 0.7682], ["O", 0.8432, 0.6245, 0.9582], ["O", 0.0222, 0.0304, 0.6413], ["O", 0.1458, 0.1743, 0.6969], ["O", 0.9855, 0.2793, 0.8054], ["O", 0.1711, 0.44, 0.8507], ["O", 0.786, 0.1256, 0.9606], ["O", 0.8765, 0.9123, 0.9014], ["Si", 0.5909, 0.2117, 0.8315], ["Hf", 0.8698, 0.4886, 0.9367], ["O", 0.6369, 0.143, 0.7175], ["O", 0.3345, 0.5831, 0.8937], ["O", 0.0031, 0.4802, 0.9612], ["O", 0.6375, 0.6561, 0.9109], ["Hf", 0.8136, 0.9787, 0.9363], ["O", 0.2981, 0.8303, 0.7006], ["Hf", 0.1693, 0.3757, 0.89], ["Si", 0.5458, 0.7228, 0.7194], ["O", 0.1353, 0.8326, 0.6448], ["N", 0.4838, 0.0132, 0.6464], ["O", 0.7881, 0.8424, 0.7951], ["Hf", 0.6425, 0.1556, 0.935], ["Si", 0.6441, 0.7539, 0.7777], ["Hf", 0.0126, 0.0472, 0.7294], ["O", 0.4616, 0.2777, 0.9226], ["N", 0.643, 0.6446, 0.7121], ["O", 0.011, 0.4086, 0.9002], ["O", 0.5153, 0.739, 0.8003], ["Si", 0.3613, 0.7365, 0.8839], ["O", 0.9646, 0.871, 0.7505], ["Hf", 0.3368, 0.8534, 0.9365], ["O", 0.4652, 0.0382, 0.7596], ["O", 0.8783, 0.9493, 0.6874], ["Si", 0.8223, 0.1876, 0.8125], ["O", 0.116, 0.7448, 0.7425], ["O", 0.0188, 0.6747, 0.6904], ["O", 0.7343, 0.1646, 0.7834], ["Si", 0.2624, 0.1812, 0.7805], ["N", 0.9852, 0.0136, 0.9617], ["O", 0.8679, 0.0918, 0.7369], ["O", 0.016, 0.7225, 0.7921], ["Hf", 0.6851, 0.056, 0.7477], ["O", 0.6188, 0.4007, 0.7293], ["O", 0.181, 0.9581, 0.8691], ["Si", 0.3853, 0.0026, 0.7903], ["O", 0.3772, 0.641, 0.7257], ["O", 0.7459, 0.0861, 0.9078], ["O", 0.1882, 0.8369, 0.9608], ["Hf", 0.0456, 0.0452, 0.8791], ["O", 0.5392, 0.5625, 0.6443], ["Hf", 0.7588, 0.6948, 0.8776], ["O", 0.1619, 0.5827, 0.7965], ["O", 0.273, 0.2184, 0.9625], ["Si", 0.6794, 0.5601, 0.7388], ["O", 0.6291, 0.5061, 0.8631], ["Si", 0.4802, 0.1602, 0.6557], ["Si", 0.8723, 0.0087, 0.6562], ["Hf", 0.3461, 0.6729, 0.767], ["O", 0.2777, 0.2493, 0.8734], ["O", 0.4181, 0.7619, 0.851], ["O", 0.7033, 0.3311, 0.9609], ["O", 0.4944, 0.0573, 0.8169], ["Si", 0.9793, 0.7392, 0.7588], ["O", 0.1792, 0.0391, 0.9186], ["Si", 0.1185, 0.7856, 0.8726], ["O", 0.4936, 0.0067, 0.9629], ["O", 0.7472, 0.3248, 0.9077], ["O", 0.337, 0.1572, 0.6403], ["N", 0.6716, 0.7725, 0.8479], ["Hf", 0.4581, 0.3698, 0.8424], ["O", 0.0076, 0.549, 0.6423], ["Hf", 0.4212, 0.8362, 0.6701], ["O", 0.6158, 0.3001, 0.6448], ["Si", 0.3993, 0.3502, 0.9422], ["O", 0.2809, 0.2774, 0.8096], ["O", 0.424, 0.5302, 0.8335], ["O", 0.5652, 0.3243, 0.8139], ["O", 0.1357, 0.937, 0.7055], ["O", 0.3821, 0.2356, 0.7564], ["Hf", 0.3566, 0.1231, 0.8921], ["O", 0.5704, 0.8082, 0.6888], ["Hf", 0.1803, 0.0619, 0.6718], ["O", 0.3004, 0.8295, 0.7927], ["Hf", 0.4755, 0.6414, 0.9299], ["N", 0.2355, 0.7711, 0.8947], ["O", 0.1218, 0.1505, 0.7643], ["Hf", 0.8471, 0.2504, 0.8802], ["N", 0.5958, 0.8267, 0.7506], ["Si", 0.1436, 0.7133, 0.8069], ["O", 0.8598, 0.1404, 0.6453], ["O", 0.3361, 0.688, 0.6432], ["Hf", 0.6919, 0.6957, 0.6681], ["Hf", 0.4977, 0.2004, 0.7287], ["O", 0.482, 0.8142, 0.9099], ["O", 0.3538, 0.6923, 0.9587], ["Si", 0.9974, 0.6779, 0.6559], ["Si", 0.1436, 0.7944, 0.7092], ["O", 0.4987, 0.206, 0.8607], ["O", 0.0741, 0.1895, 0.9192], ["N", 0.7555, 0.2466, 0.8397], ["O", 0.942, 0.9253, 0.8448], ["O", 0.6562, 0.8189, 0.9579], ["O", 0.7891, 0.0367, 0.8253], ["O", 0.8394, 0.605, 0.7474], ["O", 0.2641, 0.0426, 0.7938], ["O", 0.3211, 0.4204, 0.926], ["O", 0.3102, 0.4944, 0.7756], ["Si", 0.5076, 0.6983, 0.8355], ["Si", 0.1253, 0.1109, 0.9418], ["O", 0.9892, 0.1887, 0.8697], ["O", 0.1314, 0.7289, 0.8408], ["O", 0.4102, 0.1491, 0.688], ["O", 0.7344, 0.8679, 0.6412], ["Si", 0.8028, 0.9002, 0.8282], ["Hf", 0.1849, 0.4034, 0.8105], ["O", 0.9549, 0.7051, 0.8835], ["O", 0.5028, 0.4866, 0.9617], ["O", 0.4564, 0.0399, 0.9124]]}, "structure_after_r2scan": {"lattice_angstrom": [[9.567, 5.524, 0.0], [-9.567, 5.524, 0.0], [0.0, 0.0, 46.436]], "sites_fractional": [["Ga", 0.0014, 0.5086, 0.6045], ["Ga", 0.1683, 0.837, 0.6049], ["Ga", 0.004, 0.0015, 0.6012], ["Ga", 0.1687, 0.338, 0.5977], ["Ga", 0.3346, 0.6724, 0.6046], ["Ga", 0.3378, 0.171, 0.6006], ["Ga", 0.5084, 0.5103, 0.6069], ["Ga", 0.6747, 0.8388, 0.602], ["Ga", 0.5021, 0.0034, 0.6062], ["Ga", 0.6655, 0.3346, 0.6064], ["Ga", 0.833, 0.6684, 0.6067], ["Ga", 0.8357, 0.1656, 0.6068], ["N", 0.1699, 0.672, 0.5898], ["N", 0.3347, 0.0009, 0.5898], ["N", 0.1702, 0.1717, 0.5891], ["N", 0.3376, 0.5049, 0.5914], ["N", 0.5055, 0.8386, 0.591], ["N", 0.5032, 0.342, 0.5906], ["N", 0.6715, 0.6711, 0.5898], ["N", 0.8401, 0.0069, 0.5888], ["N", 0.6717, 0.1697, 0.5919], ["N", 0.8297, 0.4995, 0.591], ["N", 0.0012, 0.8341, 0.5899], ["N", 0.0, 0.3374, 0.5919], ["Ga", 0.1671, 0.6679, 0.5485], ["Ga", 0.3333, 0.9984, 0.5483], ["Ga", 0.167, 0.1661, 0.5469], ["Ga", 0.3366, 0.5029, 0.5483], ["Ga", 0.5009, 0.835, 0.5488], ["Ga", 0.5022, 0.3362, 0.5487], ["Ga", 0.6682, 0.667, 0.5485], ["Ga", 0.8337, 0.0011, 0.5477], ["Ga", 0.6672, 0.1672, 0.5496], ["Ga", 0.8317, 0.4999, 0.5492], ["Ga", 0.9996, 0.8318, 0.5484], ["Ga", 0.9973, 0.3336, 0.5484], ["N", 0.0, 0.5, 0.5345], ["N", 0.1667, 0.8333, 0.5345], ["N", 0.0, 0.0, 0.5345], ["N", 0.1667, 0.3333, 0.5345], ["N", 0.3333, 0.6667, 0.5345], ["N", 0.3333, 0.1667, 0.5345], ["N", 0.5, 0.5, 0.5345], ["N", 0.6667, 0.8333, 0.5345], ["N", 0.5, 0.0, 0.5345], ["N", 0.6667, 0.3333, 0.5345], ["N", 0.8333, 0.6667, 0.5345], ["N", 0.8333, 0.1667, 0.5345], ["Ga", 0.0, 0.5, 0.4924], ["Ga", 0.1667, 0.8333, 0.4924], ["Ga", 0.0, 0.0, 0.4924], ["Ga", 0.1667, 0.3333, 0.4924], ["Ga", 0.3333, 0.6667, 0.4924], ["Ga", 0.3333, 0.1667, 0.4924], ["Ga", 0.5, 0.5, 0.4924], ["Ga", 0.6667, 0.8333, 0.4924], ["Ga", 0.5, 0.0, 0.4924], ["Ga", 0.6667, 0.3333, 0.4924], ["Ga", 0.8333, 0.6667, 0.4924], ["Ga", 0.8333, 0.1667, 0.4924], ["N", 0.1667, 0.6667, 0.4786], ["N", 0.3333, 1.0, 0.4786], ["N", 0.1667, 0.1667, 0.4786], ["N", 0.3333, 0.5, 0.4786], ["N", 0.5, 0.8333, 0.4786], ["N", 0.5, 0.3333, 0.4786], ["N", 0.6667, 0.6667, 0.4786], ["N", 0.8333, 1.0, 0.4786], ["N", 0.6667, 0.1667, 0.4786], ["N", 0.8333, 0.5, 0.4786], ["N", 0.0, 0.8333, 0.4786], ["N", 1.0, 0.3333, 0.4786], ["Ga", 0.1667, 0.6667, 0.4364], ["Ga", 0.3333, 1.0, 0.4364], ["Ga", 0.1667, 0.1667, 0.4364], ["Ga", 0.3333, 0.5, 0.4364], ["Ga", 0.5, 0.8333, 0.4364], ["Ga", 0.5, 0.3333, 0.4364], ["Ga", 0.6667, 0.6667, 0.4364], ["Ga", 0.8333, 1.0, 0.4364], ["Ga", 0.6667, 0.1667, 0.4364], ["Ga", 0.8333, 0.5, 0.4364], ["Ga", 0.0, 0.8333, 0.4364], ["Ga", 1.0, 0.3333, 0.4364], ["N", 0.0, 0.5, 0.4226], ["N", 0.1667, 0.8333, 0.4226], ["N", 0.0, 0.0, 0.4226], ["N", 0.1667, 0.3333, 0.4226], ["N", 0.3333, 0.6667, 0.4226], ["N", 0.3333, 0.1667, 0.4226], ["N", 0.5, 0.5, 0.4226], ["N", 0.6667, 0.8333, 0.4226], ["N", 0.5, 0.0, 0.4226], ["N", 0.6667, 0.3333, 0.4226], ["N", 0.8333, 0.6667, 0.4226], ["N", 0.8333, 0.1667, 0.4226], ["Ga", 0.0, 0.5, 0.3805], ["Ga", 0.1667, 0.8333, 0.3805], ["Ga", 0.0, 0.0, 0.3805], ["Ga", 0.1667, 0.3333, 0.3805], ["Ga", 0.3333, 0.6667, 0.3805], ["Ga", 0.3333, 0.1667, 0.3805], ["Ga", 0.5, 0.5, 0.3805], ["Ga", 0.6667, 0.8333, 0.3805], ["Ga", 0.5, 0.0, 0.3805], ["Ga", 0.6667, 0.3333, 0.3805], ["Ga", 0.8333, 0.6667, 0.3805], ["Ga", 0.8333, 0.1667, 0.3805], ["N", 0.1667, 0.6667, 0.3667], ["N", 0.3333, 1.0, 0.3667], ["N", 0.1667, 0.1667, 0.3667], ["N", 0.3333, 0.5, 0.3667], ["N", 0.5, 0.8333, 0.3667], ["N", 0.5, 0.3333, 0.3667], ["N", 0.6667, 0.6667, 0.3667], ["N", 0.8333, 1.0, 0.3667], ["N", 0.6667, 0.1667, 0.3667], ["N", 0.8333, 0.5, 0.3667], ["N", 0.0, 0.8333, 0.3667], ["N", 1.0, 0.3333, 0.3667], ["H", 0.3333, 1.0, 0.3447], ["H", 0.1667, 0.1667, 0.3447], ["H", 0.3333, 0.5, 0.3447], ["H", 0.5, 0.8333, 0.3447], ["H", 0.6667, 0.6667, 0.3447], ["H", 0.6667, 0.1667, 0.3447], ["H", 0.8333, 0.5, 0.3447], ["H", 0.0, 0.8333, 0.3447], ["H", 1.0, 0.3333, 0.3447], ["Ga", 0.0002, 0.4974, 0.9997], ["Ga", 0.1629, 0.8297, 0.9992], ["Ga", 0.9906, 0.9918, 0.0005], ["Ga", 0.1631, 0.3281, 0.0065], ["Ga", 0.3311, 0.668, 0.9985], ["Ga", 0.3258, 0.165, 0.0022], ["Ga", 0.5034, 0.498, 0.0013], ["Ga", 0.6621, 0.8289, 0.9983], ["Ga", 0.498, 0.9986, 0.002], ["Ga", 0.6724, 0.3315, 0.0], ["Ga", 0.8349, 0.6596, 0.996], ["Ga", 0.8252, 0.1571, 0.9991], ["N", 0.166, 0.6638, 0.0137], ["N", 0.3289, 0.0002, 0.014], ["N", 0.1602, 0.1606, 0.0159], ["N", 0.3325, 0.4985, 0.0128], ["N", 0.4978, 0.8297, 0.0139], ["N", 0.4996, 0.3281, 0.0131], ["N", 0.6695, 0.6649, 0.0125], ["N", 0.8256, 0.9933, 0.0144], ["N", 0.6653, 0.1644, 0.0149], ["N", 0.8344, 0.4977, 0.0143], ["N", 0.9959, 0.8271, 0.0131], ["N", 0.9946, 0.3257, 0.0135], ["Ga", 0.1668, 0.6666, 0.0554], ["Ga", 0.3324, 0.9994, 0.056], ["Ga", 0.1653, 0.1643, 0.0574], ["Ga", 0.3346, 0.502, 0.0561], ["Ga", 0.5006, 0.8329, 0.0556], ["Ga", 0.5009, 0.3324, 0.0558], ["Ga", 0.6693, 0.6682, 0.0549], ["Ga", 0.8317, 0.999, 0.0557], ["Ga", 0.6668, 0.1667, 0.0561], ["Ga", 0.8336, 0.5008, 0.0556], ["Ga", 0.9989, 0.8313, 0.0551], ["Ga", 0.997, 0.3322, 0.0561], ["N", 0.0, 0.5, 0.0697], ["N", 0.1667, 0.8333, 0.0697], ["N", 0.0, 0.0, 0.0697], ["N", 0.1667, 0.3333, 0.0697], ["N", 0.3333, 0.6667, 0.0697], ["N", 0.3333, 0.1667, 0.0697], ["N", 0.5, 0.5, 0.0697], ["N", 0.6667, 0.8333, 0.0697], ["N", 0.5, 0.0, 0.0697], ["N", 0.6667, 0.3333, 0.0697], ["N", 0.8333, 0.6667, 0.0697], ["N", 0.8333, 0.1667, 0.0697], ["Ga", 0.0, 0.5, 0.1119], ["Ga", 0.1667, 0.8333, 0.1119], ["Ga", 0.0, 0.0, 0.1119], ["Ga", 0.1667, 0.3333, 0.1119], ["Ga", 0.3333, 0.6667, 0.1119], ["Ga", 0.3333, 0.1667, 0.1119], ["Ga", 0.5, 0.5, 0.1119], ["Ga", 0.6667, 0.8333, 0.1119], ["Ga", 0.5, 0.0, 0.1119], ["Ga", 0.6667, 0.3333, 0.1119], ["Ga", 0.8333, 0.6667, 0.1119], ["Ga", 0.8333, 0.1667, 0.1119], ["N", 0.1667, 0.6667, 0.1256], ["N", 0.3333, 1.0, 0.1256], ["N", 0.1667, 0.1667, 0.1256], ["N", 0.3333, 0.5, 0.1256], ["N", 0.5, 0.8333, 0.1256], ["N", 0.5, 0.3333, 0.1256], ["N", 0.6667, 0.6667, 0.1256], ["N", 0.8333, 1.0, 0.1256], ["N", 0.6667, 0.1667, 0.1256], ["N", 0.8333, 0.5, 0.1256], ["N", 0.0, 0.8333, 0.1256], ["N", 1.0, 0.3333, 0.1256], ["Ga", 0.1667, 0.6667, 0.1678], ["Ga", 0.3333, 1.0, 0.1678], ["Ga", 0.1667, 0.1667, 0.1678], ["Ga", 0.3333, 0.5, 0.1678], ["Ga", 0.5, 0.8333, 0.1678], ["Ga", 0.5, 0.3333, 0.1678], ["Ga", 0.6667, 0.6667, 0.1678], ["Ga", 0.8333, 1.0, 0.1678], ["Ga", 0.6667, 0.1667, 0.1678], ["Ga", 0.8333, 0.5, 0.1678], ["Ga", 0.0, 0.8333, 0.1678], ["Ga", 1.0, 0.3333, 0.1678], ["N", 0.0, 0.5, 0.1816], ["N", 0.1667, 0.8333, 0.1816], ["N", 0.0, 0.0, 0.1816], ["N", 0.1667, 0.3333, 0.1816], ["N", 0.3333, 0.6667, 0.1816], ["N", 0.3333, 0.1667, 0.1816], ["N", 0.5, 0.5, 0.1816], ["N", 0.6667, 0.8333, 0.1816], ["N", 0.5, 0.0, 0.1816], ["N", 0.6667, 0.3333, 0.1816], ["N", 0.8333, 0.6667, 0.1816], ["N", 0.8333, 0.1667, 0.1816], ["Ga", 0.0, 0.5, 0.2237], ["Ga", 0.1667, 0.8333, 0.2237], ["Ga", 0.0, 0.0, 0.2237], ["Ga", 0.1667, 0.3333, 0.2237], ["Ga", 0.3333, 0.6667, 0.2237], ["Ga", 0.3333, 0.1667, 0.2237], ["Ga", 0.5, 0.5, 0.2237], ["Ga", 0.6667, 0.8333, 0.2237], ["Ga", 0.5, 0.0, 0.2237], ["Ga", 0.6667, 0.3333, 0.2237], ["Ga", 0.8333, 0.6667, 0.2237], ["Ga", 0.8333, 0.1667, 0.2237], ["N", 0.1667, 0.6667, 0.2375], ["N", 0.3333, 1.0, 0.2375], ["N", 0.1667, 0.1667, 0.2375], ["N", 0.3333, 0.5, 0.2375], ["N", 0.5, 0.8333, 0.2375], ["N", 0.5, 0.3333, 0.2375], ["N", 0.6667, 0.6667, 0.2375], ["N", 0.8333, 1.0, 0.2375], ["N", 0.6667, 0.1667, 0.2375], ["N", 0.8333, 0.5, 0.2375], ["N", 0.0, 0.8333, 0.2375], ["N", 1.0, 0.3333, 0.2375], ["H", 0.3333, 1.0, 0.2595], ["H", 0.1667, 0.1667, 0.2595], ["H", 0.3333, 0.5, 0.2595], ["H", 0.5, 0.8333, 0.2595], ["H", 0.6667, 0.6667, 0.2595], ["H", 0.6667, 0.1667, 0.2595], ["H", 0.8333, 0.5, 0.2595], ["H", 0.0, 0.8333, 0.2595], ["H", 1.0, 0.3333, 0.2595], ["N", 0.846, 0.6748, 0.6475], ["O", 0.6235, 0.6047, 0.7688], ["O", 0.8456, 0.6216, 0.958], ["O", 0.02, 0.028, 0.6413], ["O", 0.1363, 0.167, 0.6964], ["O", 0.9831, 0.2747, 0.8059], ["O", 0.1724, 0.4375, 0.8509], ["O", 0.7855, 0.1228, 0.9605], ["O", 0.8777, 0.912, 0.9009], ["Si", 0.5892, 0.2115, 0.8314], ["Hf", 0.8724, 0.4857, 0.9362], ["O", 0.6297, 0.1369, 0.7172], ["O", 0.3321, 0.5819, 0.8943], ["O", 0.0063, 0.4793, 0.961], ["O", 0.6369, 0.6569, 0.9106], ["Hf", 0.813, 0.9764, 0.9354], ["O", 0.2971, 0.8311, 0.7005], ["Hf", 0.1686, 0.375, 0.8902], ["Si", 0.5405, 0.7171, 0.7192], ["O", 0.1343, 0.8314, 0.6448], ["N", 0.4823, 0.0133, 0.6466], ["O", 0.7855, 0.8498, 0.7944], ["Hf", 0.6417, 0.1539, 0.9345], ["Si", 0.6411, 0.7542, 0.7777], ["Hf", 0.0065, 0.0393, 0.7297], ["O", 0.4636, 0.2745, 0.9229], ["N", 0.6397, 0.6403, 0.7125], ["O", 0.0096, 0.409, 0.9001], ["O", 0.5127, 0.7383, 0.8003], ["Si", 0.3606, 0.7352, 0.884], ["O", 0.9577, 0.8615, 0.7501], ["Hf", 0.3366, 0.8518, 0.9366], ["O", 0.4606, 0.0356, 0.76], ["O", 0.8704, 0.9373, 0.6867], ["Si", 0.8191, 0.1851, 0.8127], ["O", 0.1143, 0.7408, 0.7426], ["O", 0.0188, 0.6713, 0.6904], ["O", 0.7334, 0.1591, 0.7831], ["Si", 0.2546, 0.1748, 0.7808], ["N", 0.9841, 0.0112, 0.9614], ["O", 0.8572, 0.0775, 0.736], ["O", 0.0129, 0.7173, 0.7923], ["Hf", 0.6784, 0.05, 0.7476], ["O", 0.6126, 0.3963, 0.7307], ["O", 0.1804, 0.9555, 0.8691], ["Si", 0.3818, 0.9997, 0.7909], ["O", 0.3717, 0.637, 0.7249], ["O", 0.7448, 0.0844, 0.9075], ["O", 0.189, 0.8378, 0.9609], ["Hf", 0.046, 0.0448, 0.8781], ["O", 0.5408, 0.5648, 0.6445], ["Hf", 0.7569, 0.6903, 0.8773], ["O", 0.1591, 0.5788, 0.797], ["O", 0.2739, 0.2175, 0.9625], ["Si", 0.6772, 0.5575, 0.7395], ["O", 0.6253, 0.5023, 0.8636], ["Si", 0.4781, 0.1605, 0.6559], ["Si", 0.8688, 0.0041, 0.6561], ["Hf", 0.343, 0.6696, 0.7664], ["O", 0.2759, 0.2465, 0.8737], ["O", 0.4191, 0.76, 0.8514], ["O", 0.7058, 0.3294, 0.961], ["O", 0.4931, 0.0561, 0.817], ["Si", 0.9759, 0.7321, 0.7589], ["O", 0.1798, 0.0391, 0.9186], ["Si", 0.1182, 0.7837, 0.8727], ["O", 0.4935, 0.0062, 0.963], ["O", 0.7469, 0.3228, 0.9076], ["O", 0.3357, 0.1578, 0.6402], ["N", 0.673, 0.7694, 0.8474], ["Hf", 0.454, 0.3674, 0.8423], ["O", 0.0068, 0.5476, 0.6421], ["Hf", 0.4219, 0.8369, 0.6705], ["O", 0.6137, 0.3003, 0.6448], ["Si", 0.4011, 0.3483, 0.942], ["O", 0.2757, 0.2743, 0.8094], ["O", 0.4233, 0.5288, 0.8333], ["O", 0.561, 0.3226, 0.8139], ["O", 0.1311, 0.9327, 0.7055], ["O", 0.3704, 0.2271, 0.7559], ["Hf", 0.3559, 0.1204, 0.8918], ["O", 0.5687, 0.8046, 0.6888], ["Hf", 0.1797, 0.06, 0.6722], ["O", 0.297, 0.8267, 0.7929], ["Hf", 0.4747, 0.6396, 0.9299], ["N", 0.235, 0.77, 0.8949], ["O", 0.1118, 0.1397, 0.7648], ["Hf", 0.8468, 0.2497, 0.8798], ["N", 0.5872, 0.8205, 0.7504], ["Si", 0.1415, 0.7098, 0.8071], ["O", 0.857, 0.1369, 0.6453], ["O", 0.3374, 0.6917, 0.6431], ["Hf", 0.6937, 0.6962, 0.6688], ["Hf", 0.4928, 0.197, 0.7292], ["O", 0.4815, 0.8126, 0.9101], ["O", 0.354, 0.6909, 0.959], ["Si", 0.9967, 0.6761, 0.656], ["Si", 0.1418, 0.7916, 0.7094], ["O", 0.4974, 0.2041, 0.8606], ["O", 0.074, 0.1906, 0.9198], ["N", 0.7546, 0.2486, 0.8394], ["O", 0.945, 0.9306, 0.8436], ["O", 0.6575, 0.8185, 0.958], ["O", 0.7834, 0.0359, 0.827], ["O", 0.8367, 0.5968, 0.7475], ["O", 0.2604, 0.0395, 0.7946], ["O", 0.3241, 0.4185, 0.9255], ["O", 0.3097, 0.4931, 0.7754], ["Si", 0.5075, 0.6967, 0.8353], ["Si", 0.1242, 0.109, 0.9416], ["O", 0.9888, 0.1889, 0.8702], ["O", 0.1308, 0.7256, 0.841], ["O", 0.4074, 0.1492, 0.6881], ["O", 0.7309, 0.8652, 0.6407], ["Si", 0.8022, 0.9018, 0.828], ["Hf", 0.1818, 0.4024, 0.8104], ["O", 0.954, 0.7031, 0.8833], ["O", 0.5032, 0.4849, 0.9616], ["O", 0.4556, 0.0376, 0.9123]]}, "definitions": "The barrier for holes is the channel's valence edge less the insulator's, and that for electrons is the insulator's conduction edge less the channel's. By our own rule, the glass's valence edge passes over one filled level for every 20 anions, which in oxides usually puts it 0.2 to 0.7 eV under the highest, and with nitrogen can put it further. Its conduction edge passes over up to as many empty levels that are spread over fewer than ten atoms.", "run_times": ["r²SCAN and HSE06 on the channel's crystal (4 atoms): 11 s on 16 vCPUs (Intel Xeon).", "melt, quench and vibrations of the glass with PET-MAD, 6 runs (110 atoms): 925 to 1,493 s each on 4 vCPUs (Intel Xeon).", "r²SCAN relaxation of the glass in the DFT code, 6 runs (110 atoms): 160 to 501 s each on 16 vCPUs (AMD EPYC).", "levels of the glass in the DFT code, once with HSE06 and twice with dielectric-dependent PBE0, 6 runs (110 atoms): 530 to 707 s each on 16 vCPUs (AMD EPYC, Intel Xeon).", "melt and quench of the insulator on the channel with PET-MAD, 10 runs (287 atoms): 1,069 to 3,709 s each on 16 vCPUs (AMD EPYC, Intel Xeon).", "r²SCAN relaxation of the stack in the DFT code, 10 runs (377 atoms): 346 to 1,302 s each on 16 vCPUs (AMD EPYC, Intel Xeon)."]}